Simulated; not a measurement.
{"formula": "Ba2Mn(BO3)2", "space_group": "R-3m", "property": "magnetic ground state among collinear orders", "method": {"name": "r²SCAN+U (U = 1.7 eV on Mn)", "program": "dft", "known_error": "On oxides and halides with a U in our tests, it told rightly whether a magnet has a net moment or is an antiferromagnet in 158 of 184, missed measured ordered moments by 0.3 μB on average, and gave an order to 10 of 11 that really have none. Its competing phases and elements may have used any of our builds. Put on one zero, their energies agreed within 0.13 meV per atom in nine of ten, but about one magnetic run in fifty ended in another state."}, "notes": ["The moments are spins alone, and a site's is that within a sphere whose radius is about 0.4 of its atom's shortest bond.", "In our tests on oxides of divalent Mn or Ni, the gap in r²SCAN with a U was mostly too narrow, by up to 1.8 eV.", "The nearest spins form triangles, whose three spins can't all be opposed. So a non-collinear order, which this search leaves out, may be lower."], "caution": "Some of these results are doubtful; see the notes after them.", "values": {"magnetic_order": "antiferromagnetic", "kind_of_order_is_decided_in_this_method": true, "net_moment_μB_per_formula_unit": 0.0, "site_moments_μB": {"Mn": [4.29, -4.29]}, "list_of_orders": [{"order": "the ground state's order (spins opposed in 2/3 of the Mn–Mn pairs at 5.42 Å and 2/3 at 6.41 Å)", "energy_meV_per_magnetic_atom": -4.9}, {"order": "spins opposed in 2/3 of the Mn–Mn pairs at 5.42 Å and 1/3 at 6.41 Å", "energy_meV_per_magnetic_atom": -4.6}, {"order": "spins opposed in none of the Mn–Mn pairs at 5.42 Å and all at 6.41 Å", "energy_meV_per_magnetic_atom": -0.8}, {"order": "parallel spins", "energy_meV_per_magnetic_atom": 0}]}, "structure": {"cell": {"a": 5.419, "c": 16.797}, "sites": [["Ba", "6c", 0, 0, 0.2235], ["Mn", "3a", 0, 0, 0], ["B", "6c", 0, 0, 0.4133], ["O", "18h", 0.1476, 0.8524, 0.5871]], "relaxed_in": "r²SCAN+U (U = 1.7 eV on Mn)", "starting_structure": "a calculated one from the Open Quantum Materials Database"}, "ground_state": {"method": "r²SCAN+U", "program": "dft", "energy_above_hull_meV_per_atom": 0}, "notes_on_the_results": {"notes": ["By their coarse meshes of k-points, the list's energies can be several meV off.", "Spins are opposed in 2/3 of the Mn–Mn pairs at 5.42 Å and in 2/3 at 6.41 Å. The spins form alternating (012) layers, 4.1 Å apart.", "This is the lowest state found from four collinear starts. The list's distances and energies, per Mn, are from rougher runs with fewer k-points, on the structure relaxed from parallel spins. With the full k-points, and relaxed only where that promised a gain, this state lies 4.9 meV per Mn below parallel spins. Relaxing this order promised next to no gain, so its structure is the one to which the parallel start relaxed."]}}